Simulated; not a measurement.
{"formula": "Cs2Mo3O9(TeO3)", "space_group": "P6_3", "property": "dielectric response", "method": {"name": "r²SCAN perturbation theory, at 0 K", "program": "dft", "known_error": "In our tests against measurements, in r²SCAN, electronic permittivities under 5, in transition metals' compounds, were typically 10% off (4 crystals), and static ones under 20 were 4% off (85, mostly measured at room temperature)."}, "notes": ["The indices and the reflectance, at normal incidence, hold well below the gap and above the vibrations, and the polarisability is by Clausius and Mossotti's relation. A single permittivity is a mean over directions, and the single index and the reflectance follow from the mean electronic permittivity. The principal indices are listed lowest first, and the birefringence is their spread.", "Tensors have x along a and y in the plane of a and b, and a Born tensor is that of the atom at its site's listed position, with a row for each direction of the field. An element's sites are numbered in the structure's order.", "The listed frequencies are harmonic, at Γ and transverse, with each degenerate set given once. Stability away from Γ wasn't calculated.", "The static permittivity is for a cell that keeps its shape, so it leaves out any part from a piezoelectric strain.", "The values leave out spin–orbit coupling.", "The remaining notes are on the crystal's structure and ground state.", "In a wide-gap oxide of Ti, V, Nb, Ta, Mo or W, the gap in r²SCAN is typically 0 to 15% below the measured edge of absorption, by our tests."], "caution": "Some of these results are doubtful; see the notes after them.", "values": {"static_permittivity": 13.2, "electronic_permittivity": 4.12, "ionic_permittivity": 9.06, "refractive_index": 2.03, "principal_refractive_indices": [1.944, 2.073, 2.073], "birefringence": 0.13, "reflectance_below_the_gap": 0.116, "electronic_polarisability_Å3_per_formula_unit": 35.8, "static_permittivity_tensor": [[15.0, 0, 0], [0, 15.0, 0], [0, 0, 9.54]], "electronic_permittivity_tensor": [[4.3, 0, 0], [0, 4.3, 0], [0, 0, 3.78]], "born_charges_e": [{"site": "Cs1", "mean": 1.49, "tensor": [[1.38, 0.06, 0], [-0.06, 1.38, 0], [0, 0, 1.7]]}, {"site": "Cs2", "mean": 1.42, "tensor": [[1.39, -0.06, 0], [0.06, 1.39, 0], [0, 0, 1.47]]}, {"site": "Mo", "mean": 6.43, "tensor": [[5.62, 0.13, 0.57], [0.21, 8.71, -0.13], [0.86, 0.31, 4.94]]}, {"site": "Te", "mean": 3.65, "tensor": [[3.5, 0, 0], [0, 3.5, 0], [0, 0, 3.96]]}, {"site": "O1", "mean": -2.56, "tensor": [[-2.14, 1.86, -0.37], [1.88, -4.65, 0.56], [-0.46, 0.38, -0.89]]}, {"site": "O2", "mean": -2.08, "tensor": [[-2.16, 0.59, -1.26], [0.69, -1.33, 0.74], [-0.63, 0.23, -2.74]]}, {"site": "O3", "mean": -2.27, "tensor": [[-1.88, -1.55, -0.05], [-1.67, -4.2, -0.01], [0.01, 0.15, -0.72]]}, {"site": "O4", "mean": -1.7, "tensor": [[-0.99, 0.23, 0.04], [0.15, -1.16, 0.56], [0.27, 0.49, -2.96]]}], "infrared_active_frequencies_cm-1": [47, 51, 62, 78, 107, 110, 131, 159, 165, 188, 195, 220, 225, 253, 263, 264, 294, 309, 322, 355, 369, 399, 416, 432, 437, 461, 634, 681, 717, 751, 806, 857, 905, 944], "permittivity_that_each_adds": [0.74, 0.48, 1.06, 0.45, 0.0, 0.06, 0.04, 0.55, 0.12, 0.0, 1.11, 0.11, 0.92, 0.07, 0.01, 0.15, 0.19, 0.03, 0.15, 0.25, 0.04, 0.05, 0.05, 0.44, 0.01, 0.05, 0.96, 0.68, 0.15, 0.07, 0.0, 0.01, 0.08, 0.0], "other_optical_frequencies_cm-1": [28, 49, 53, 60, 64, 85, 104, 117, 130, 159, 159, 187, 192, 216, 224, 254, 263, 270, 292, 311, 323, 374, 381, 412, 415, 433, 436, 470, 627, 680, 734, 786, 806, 858, 945, 945], "highest_polar_longitudinal_frequency_cm-1": 947}, "structure": {"cell": {"a": 7.426, "c": 12.295}, "sites": [["Cs", "2b", "1/3", "2/3", 0], ["Cs", "2b", "1/3", "2/3", 0.3637], ["Mo", "6c", 0.1349, 0.3388, 0.6636], ["Te", "2a", 0, 0, 0.4276], ["O", "6c", 0.0894, 0.5452, 0.6251], ["O", "6c", 0.1159, 0.8579, 0.4999], ["O", "6c", 0.1236, 0.8737, 0.1749], ["O", "6c", 0.1853, 0.796, 0.7991]], "relaxed_in": "r²SCAN", "starting_structure": "a measured one from the Crystallography Open Database"}, "measured": ["The measured birefringence is 0.184, for light of 546.1 nm (quoted by Wu et al., Advanced Science, 2024)."], "ground_state": {"method": "r²SCAN", "program": "dft", "energy_above_hull_meV_per_atom": 0, "magnetic_order": "none"}, "notes_on_the_results": {"notes": ["The k-mesh may be coarse for the vibrations. It wasn't refined further, since a small error in their forces would change the static permittivity by under 4%.", "Of the 9.06 that the ions add to the mean permittivity, 1.11 comes from the vibration at 195 cm⁻¹ (kinetic energy 64% O and 32% Mo), 1.06 from that at 62 cm⁻¹ (76% Cs and 11% Mo) and 0.96 from that at 634 cm⁻¹ (88% O). The lowest vibration that adds 0.1 or more is at 47 cm⁻¹ (89% Cs), and adds 0.74. The polar vibrations' mean frequency, weighted by what each adds and taken over inverse squares, is 97 cm⁻¹.", "The lowest optical vibration's kinetic energy is 59% Cs, 19% Mo and 14% O, and the highest one's 86% O and 14% Mo."]}, "run_times": {"this_property": ["r²SCAN DFPT Γ-point phonons, permittivity and Born charges with their ground state (36 atoms, 18 k-points, further k-points of its own for the field's response): 1.8 min on 16 vCPUs (AMD EPYC)."]}}